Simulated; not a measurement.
{"formula": "Cu2ScAlO4", "space_group": "P-3m1", "property": "large polarons", "method": {"name": "r²SCAN, by Fröhlich's model and Feynman's solution of it, from the band masses, the Born charges and the vibrations at Γ", "program": "dft", "known_error": "In our tests on six simple semiconductors and halides, the electrons' coupling lay within 20% of the value that follows from measurements in five (listed by Devreese, arXiv:cond-mat/0004497) and was half of it in CuCl (whose measured phonon we took from memory), and holes, edges of d or f bands and compounds of Pb, Bi or Po weren't tested."}, "notes": ["Masses are in electron masses, at the polar phonons' energy from each band edge, and α is the Fröhlich coupling. The model leaves out short-range forces, which can trap a carrier whatever its α.", "Here k is in the reciprocal vectors of the cell that is given.", "The remaining notes are on the crystal's structure and ground state.", "r²SCAN binds monovalent Cu in oxides too weakly against divalent Cu and the metal, by about 0.1 eV for each Cu atom in our test against measurement. So it makes Cu₂O unstable against CuO and Cu, though the real one is stable.", "r²SCAN puts Cu's and Ag's filled d levels too high, so such a compound's gap is typically 0.8 to 1.5 eV too narrow, and can close."], "structure": {"cell": {"a": 3.029, "c": 11.388}, "sites": [["Cu", "2d", "1/3", "2/3", 0.257], ["Sc", "1a", 0, 0, 0], ["Al", "1b", 0, 0, 0.5], ["O", "2d", "1/3", "2/3", 0.0964], ["O", "2d", "1/3", "2/3", 0.4197]], "relaxed_in": "r²SCAN", "starting_structure": "a calculated one from the Open Quantum Materials Database"}, "values": {"electron_frohlich_coupling": 1.02, "electron_polaron_binding_meV": 79, "electron_polaron_mass_m_e": 0.81, "hole_frohlich_coupling": 2.6, "hole_polaron_binding_meV": 207, "hole_polaron_mass_m_e": 7.0, "mean_longitudinal_polar_phonon_meV": 77}, "ground_state": {"method": "r²SCAN", "program": "dft", "energy_above_hull_meV_per_atom": 83, "magnetic_order": "none"}, "notes_on_the_results": {"notes": ["ε∞ is 5.39 and ε₀ is 10.8, and 1/ε∞ − 1/ε₀, as a mean over directions, is 0.0912. The longitudinal polar modes that screen most lie between 62 and 97 meV.", "Electrons, at Γ: the conductivity mass is 0.66, and α uses ⟨√m⟩² = 0.69. Summed over the polar modes, α is 1.02, and with a mean phonon of 76 meV the length √(ħ/2mω) is 8.5 Å. The polaron is bound by 79.0 meV, and its mass is 0.81.", "Holes, at a point near k = (0.41, 0.19, 0.5): the conductivity mass is 2.8, and α uses ⟨√m⟩² = 4.6. Summed over the polar modes, α is 2.60, and with a mean phonon of 77 meV the length √(ħ/2mω) is 3.3 Å. The polaron is bound by 207 meV, and its mass is 7.0. With the band's anisotropy, the coupling adds to the polaron's mass, to first order, as α = 4.38 would in a round band. By direction and band, the masses run from about 0.78 to 47 or more, so one mass stands for them only roughly. So heavy a carrier, with so short a length, may really be a small polaron, which this model doesn't describe.", "Each band within 0.12 eV of an edge is calculated out to 0.4 Å⁻¹ from it, and interpolated smoothly between the calculated directions. The conductivity mass is from the carriers' mean squared speed in those bands, by Boltzmann's weights. Their kT is set to two fifths of the phonons' energy, so that a parabolic band's current would be carried at that energy.", "For the coupling and the range of masses, a band is taken as a parabola in each direction, which understates α and the polaron's mass where it flattens further out. Where it doesn't reach the phonons' energy, the parabola is fitted where it comes nearest to that, and is rough. In the coupling, a split-off band counts by its Boltzmann factor at 300 K, or is left out if it's over 0.04 eV away and flat in some direction. A polaron's mass is the conductivity mass times the factor that Feynman's whole solution gives for the ellipsoid that best fits its band."]}, "run_times": {"this_property": ["r²SCAN DFPT Γ-point phonons, permittivity and Born charges with their ground state (8 atoms, 225 k-points, further k-points of its own for the field's response): 20 s on 16 vCPUs (Intel Xeon).", "r²SCAN single point with band energies, 5 runs (8 atoms, 128 k-points): from 5 s (bands at 1 k-point) to 9 s (bands at 197 k-points) on 4 vCPUs (Intel Xeon), summing to 34 s.", "r²SCAN single point with band energies, 4 runs (8 atoms, 128 k-points): from 5 s (bands at 21 k-points) to 12 s (bands at 197 k-points) on 4 vCPUs (Intel Xeon), summing to 30 s.", "Together these used 9.6 vCPU-minutes."]}}